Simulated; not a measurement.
{"formula": "Zr6CoGa2", "space_group": "P-62m", "property": "pair of antisites", "of": {"defect": "Co and Ga on each other's sites", "charge": 0}, "method": {"name": "r²SCAN supercell, relaxed in a fixed cell", "program": "dft", "known_error": "It wasn't checked against measurement; in our tests larger cells changed it by up to 0.52 eV, and may change it by more where the two atoms aren't neighbours or leave their sites."}, "notes": ["Two nearby atoms of unlike elements, from among Co, Ga and Zr, were exchanged in a ferromagnetic supercell of 54 atoms that repeats every 10.3 Å, and all atoms were relaxed in the fixed cell.", "An element's sites are numbered in the order in which the structure lists them.", "The remaining notes are on the crystal's structure and ground state.", "r²SCAN puts the magnetic metals Cr, Fe and Co too low in energy beside many of their compounds, so one that has been made can seem unstable, most of all where that element is among its competing phases."], "caution": "The crystal's structure or ground state is in some doubt; see the notes after the results.", "values": {"energy_to_exchange_two_nearby_atoms_eV": 1.09}, "structure": {"cell": {"a": 7.83, "c": 3.362}, "sites": [["Zr", "3f", 0.4049, 0, 0], ["Zr", "3g", 0.7523, 0, 0.5], ["Co", "1a", 0, 0, 0], ["Ga", "2d", "1/3", "2/3", 0.5]], "relaxed_in": "r²SCAN", "starting_structure": "a calculated one from the Materials Project"}, "ground_state": {"method": "r²SCAN", "program": "dft", "energy_above_hull_meV_per_atom": 11, "magnetic_order": "ferromagnetic", "kind_of_order_is_decided_in_this_method": false}, "notes_on_the_results": {"notes": ["The cheapest pair is Co–Ga (4.82 Å), whose exchange takes 1.09 eV.", "The mean distance to the atoms that were nearest to each site goes from 2.57 to 2.74 Å with Ga on Co's site (6 Zr) and from 2.94 to 2.94 Å with Co on Ga's site (9 Zr, which end at 2.68 to 3.17 Å). The distances that shorten by 0.4 Å or more, to under 3.6 Å, are 1 Co–Ga from 3.36 to 2.62 Å and 1 Ga–Ga from 3.36 to 2.95 Å. One Co atom moves by 0.6 Å.", "The exchanged atoms' moments: Co +1.5 μB, against +0.1 on its own site. Each is counted in a sphere whose size follows the atom's shortest bond, so part of a change can come from that. It changes the crystal's net moment by −5.68 μB. The supercell loses most of its net moment, so a lone defect's effect on the moment may be very different.", "A learned potential (PET-OMat) gave DFT its first guesses, and found no other low minimum by pushing the atoms around this pair, leaving aside any in which it goes back. Also relaxed: Ga–Zr2 (3.00 Å), 0.12 eV higher; Ga–Zr1 (2.91 Å), 0.55 eV higher; Co–Zr2 (2.57 Å), 1.18 eV higher. Part of that comparison is only on the relaxation's coarser k-points. A further pair was relaxed only with that potential, which puts Co–Zr1 (3.17 Å) higher, though it can misrank them.", "The remaining notes are on the crystal's structure and ground state.", "The magnetic order is undecided, since the lowest states are too close to rank with confidence. DFT often gives a metal weak moments that the real one lacks, so this one's may not be real."]}, "run_times": {"this_property": ["The learned potential PET-OMat, relaxations of a supercell with an antisite pair (54 atoms, 5 defect positions): 36 s on 16 vCPUs (AMD EPYC).", "r²SCAN relaxation in a fixed cell, 6 runs (54 atoms, 3×3×3 k-mesh, spin-polarised): from 5.2 min (5 steps) to 17 min (13 steps) on 16 vCPUs, summing to 60 min.", "r²SCAN relaxation in a fixed cell (54 atoms, 3×3×3 k-mesh, spin-polarised, 6 steps): 16 s on one H100 GPU.", "r²SCAN single point, 10 runs (spin-polarised): from 90 s (9 atoms, 1,050 k-points) to 15 min (54 atoms, 3×3×3 k-mesh) on 16 vCPUs, summing to 73 min.", "r²SCAN single point, 2 runs (54 atoms, spin-polarised): 17 s (3×3×3 k-mesh) and 56 s (175 k-points) on one H100 GPU.", "r²SCAN single point, 4 runs (spin-polarised): from 41 s (9 atoms, 162 k-points) to 27 min (54 atoms, 3×3×3 k-mesh) on 4 vCPUs (Intel Xeon), summing to 60 min.", "Together these used 40 vCPU-hours and 89 s of an H100.", "Its runs, timed or not, include those on the perfect crystal."]}}